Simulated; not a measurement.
{"formula": "C10H12N2O4S", "space_group": "P-1", "property": "electric field gradients and quadrupole couplings", "method": {"name": "r²SCAN+rVV10", "program": "dft", "known_error": "In our tests on 74 crystals, 83 quadrupole couplings of various elements lay typically 10% from the measured ones, and within 25% four times in five, though small ones can be far off."}, "notes": ["The gradients are for atoms at rest. Vzz is the tensor's principal value of largest size. A coupling is the size of eQVzz/h, for the isotope's tabulated quadrupole moment Q (Stone, IAEA, INDC(NDS)-0833, 2021). A site's number counts its element's sites in the structure's order.", "Our tests had no ²H, and no ¹⁴N in a molecule. Where water or a CH₃, NH₃ or NH₄ group turns, a measured coupling is an average, and can be far smaller.", "The remaining notes are on the crystal's structure and ground state.", "In a crystal of molecules, the gap in r²SCAN+rVV10 was typically 35 to 45% narrower than by G₀W₀ in our tests."], "caution": "Some of these results are doubtful; see the notes after them.", "structure": {"cell": {"a": 7.758, "b": 8.437, "c": 8.907, "alpha": 94.19, "beta": 112.04, "gamma": 91.54}, "sites": [["C", "2i", 0.1103, 0.2162, 0.4535], ["C", "2i", 0.1718, 0.3552, 0.8431], ["C", "2i", 0.2213, 1.0023, 0.9844], ["C", "2i", 0.2402, 0.4752, 0.3476], ["C", "2i", 0.2743, 0.5329, 0.0785], ["C", "2i", 0.2816, 0.5753, 0.2429], ["C", "2i", 0.3401, 0.6694, 0.5634], ["C", "2i", 0.3448, 0.7331, 0.3085], ["C", "2i", 0.3704, 0.858, 0.2068], ["C", "2i", 0.3737, 0.7821, 0.4663], ["H", "2i", 0.028, 0.2983, 0.4946], ["H", "2i", 0.0341, 0.1003, 0.4125], ["H", "2i", 0.0732, 0.2526, 0.796], ["H", "2i", 0.08, 0.0071, 0.8968], ["H", "2i", 0.1231, 0.4528, 0.7671], ["H", "2i", 0.244, 0.2035, 0.5511], ["H", "2i", 0.2706, 0.1187, 0.0505], ["H", "2i", 0.3103, 0.3261, 0.8496], ["H", "2i", 0.3143, 0.9621, 0.9256], ["H", "2i", 0.3485, 0.6379, 0.7949], ["H", "2i", 0.4173, 0.9038, 0.5167], ["H", "2i", 0.4243, 0.8246, 0.7648], ["O", "2i", 0.1756, 0.398, 0.0042], ["O", "2i", 0.209, 0.8892, 0.094], ["O", "2i", 0.3534, 0.6153, 0.0133], ["O", "2i", 0.4825, 0.0682, 0.766], ["N", "2i", 0.2704, 0.5208, 0.502], ["N", "2i", 0.3753, 0.7117, 0.7205], ["S", "2i", 0.1385, 0.2816, 0.276]], "relaxed_in": "r²SCAN+rVV10", "starting_structure": "a measured one from the Crystallography Open Database"}, "values": {"sites": {"C1": {"Vzz_1e21_V_per_m2": 2.62, "asymmetry": 0.25}, "C2": {"Vzz_1e21_V_per_m2": 5.1, "asymmetry": 0.04}, "C3": {"Vzz_1e21_V_per_m2": 5.09, "asymmetry": 0.02}, "C4": {"Vzz_1e21_V_per_m2": 2.24, "asymmetry": 0.65}, "C5": {"Vzz_1e21_V_per_m2": -3.12, "asymmetry": 0.86}, "C6": {"Vzz_1e21_V_per_m2": 0.29, "asymmetry": 0.53}, "C7": {"Vzz_1e21_V_per_m2": 2.95, "asymmetry": 0.57}, "C8": {"Vzz_1e21_V_per_m2": 2.93, "asymmetry": 0.57}, "C9": {"Vzz_1e21_V_per_m2": 3.54, "asymmetry": 0.87}, "C10": {"Vzz_1e21_V_per_m2": 1.44, "asymmetry": 0.4}, "H1": {"Vzz_1e21_V_per_m2": 2.82, "asymmetry": 0.04, "isotope": "2H", "quadrupole_coupling_size_MHz": 0.195, "highest_NQR_line_MHz": 0.148}, "H2": {"Vzz_1e21_V_per_m2": 2.81, "asymmetry": 0.05, "isotope": "2H", "quadrupole_coupling_size_MHz": 0.194, "highest_NQR_line_MHz": 0.148}, "H3": {"Vzz_1e21_V_per_m2": 2.82, "asymmetry": 0.08, "isotope": "2H", "quadrupole_coupling_size_MHz": 0.195, "highest_NQR_line_MHz": 0.15}, "H4": {"Vzz_1e21_V_per_m2": 2.8, "asymmetry": 0.1, "isotope": "2H", "quadrupole_coupling_size_MHz": 0.194, "highest_NQR_line_MHz": 0.15}, "H5": {"Vzz_1e21_V_per_m2": 2.73, "asymmetry": 0.07, "isotope": "2H", "quadrupole_coupling_size_MHz": 0.189, "highest_NQR_line_MHz": 0.145}, "H6": {"Vzz_1e21_V_per_m2": 2.75, "asymmetry": 0.04, "isotope": "2H", "quadrupole_coupling_size_MHz": 0.19, "highest_NQR_line_MHz": 0.144}, "H7": {"Vzz_1e21_V_per_m2": 2.71, "asymmetry": 0.09, "isotope": "2H", "quadrupole_coupling_size_MHz": 0.188, "highest_NQR_line_MHz": 0.145}, "H8": {"Vzz_1e21_V_per_m2": 2.66, "asymmetry": 0.09, "isotope": "2H", "quadrupole_coupling_size_MHz": 0.184, "highest_NQR_line_MHz": 0.142}, "H9": {"Vzz_1e21_V_per_m2": 2.79, "asymmetry": 0.08, "isotope": "2H", "quadrupole_coupling_size_MHz": 0.193, "highest_NQR_line_MHz": 0.148}, "H10": {"Vzz_1e21_V_per_m2": 3.39, "asymmetry": 0.16, "isotope": "2H", "quadrupole_coupling_size_MHz": 0.234, "highest_NQR_line_MHz": 0.185}, "H11": {"Vzz_1e21_V_per_m2": 2.88, "asymmetry": 0.1, "isotope": "2H", "quadrupole_coupling_size_MHz": 0.199, "highest_NQR_line_MHz": 0.154}, "H12": {"Vzz_1e21_V_per_m2": 3.51, "asymmetry": 0.18, "isotope": "2H", "quadrupole_coupling_size_MHz": 0.243, "highest_NQR_line_MHz": 0.193}, "O1": {"Vzz_1e21_V_per_m2": 15.8, "asymmetry": 0.4, "isotope": "17O", "quadrupole_coupling_size_MHz": 9.75, "highest_NQR_line_MHz": 2.84}, "O2": {"Vzz_1e21_V_per_m2": 15.5, "asymmetry": 0.43, "isotope": "17O", "quadrupole_coupling_size_MHz": 9.58, "highest_NQR_line_MHz": 2.78}, "O3": {"Vzz_1e21_V_per_m2": -13.1, "asymmetry": 0.31, "isotope": "17O", "quadrupole_coupling_size_MHz": 8.11, "highest_NQR_line_MHz": 2.39}, "O4": {"Vzz_1e21_V_per_m2": -14.2, "asymmetry": 0.13, "isotope": "17O", "quadrupole_coupling_size_MHz": 8.8, "highest_NQR_line_MHz": 2.63}, "N1": {"Vzz_1e21_V_per_m2": -8.29, "asymmetry": 0.31, "Vzz_axis": "at 59° to its shortest bond (to C)", "isotope": "14N", "quadrupole_coupling_size_MHz": 4.1, "highest_NQR_line_MHz": 3.39}, "N2": {"Vzz_1e21_V_per_m2": -7.38, "asymmetry": 0.27, "Vzz_axis": "at 89° to the line to its nearest atom, an H", "isotope": "14N", "quadrupole_coupling_size_MHz": 3.65, "highest_NQR_line_MHz": 2.98}, "S": {"Vzz_1e21_V_per_m2": -20.9, "asymmetry": 0.97, "isotope": "33S", "quadrupole_coupling_size_MHz": 35.1, "highest_NQR_line_MHz": 20.1}}}, "ground_state": {"method": "r²SCAN+rVV10", "program": "dft", "energy_above_hull_meV_per_atom": 210, "magnetic_order": "none"}, "notes_on_the_results": {"notes": ["By Löwdin's projections, N1's p orbital along the axis of Vzz holds 1.60 electrons, and the two across it 1.19 each on average; N2's p orbital along the axis of Vzz holds 1.66 electrons, and the two across it 1.28 each on average. These counts move charge from anions to cations, so they compare only between sites with like neighbours, and to about 0.03 electron. In our tests such counts followed large changes of a gradient, but not always those of about 10%.", "Where the asymmetry is near 1, Vzz's sign and axis say little.", "The remaining notes are on the crystal's structure and ground state.", "Its volume ends 8% smaller than in the measured structure from which it began. The calculation leaves out thermal and zero-point expansion."]}, "run_times": {"this_property": ["r²SCAN+rVV10 single point with electric field gradients (58 atoms, 80 k-points): 23 s on 16 vCPUs (AMD EPYC).", "r²SCAN+rVV10 single point (58 atoms, 80 k-points): 33 s on 16 vCPUs (Intel Xeon).", "Together these used 15 vCPU-minutes."]}}